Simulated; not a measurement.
{"formula": "Rb3NpPu2Se6", "space_group": "C2/m", "property": "orbital make-up of the electronic states", "method": {"name": "r²SCAN+rVV10, with Löwdin's projections of the states", "program": "our DFT code", "known_error": "In our tests on 61 crystals, our DFT code and VASP agreed within 0.05 eV on a centre and 1 point on a share nine times in ten, but another choice of orbitals often changes a share by 10 to 60% of itself, and typically moves a centre by 0.1 eV, or by 0.3 for an early metal's d and 0.7 for a metal's p."}, "notes": ["Our DFT code projects the states on free atoms' orbitals, made orthogonal by Löwdin's method, and our own script averages over energy, so counts and shares are approximate.", "A shell's centre is the mean energy of the middle 80% of its filled states, over all its element's atoms, and its marks are the means around their 10% and 90% points. Its count includes its share of the bonds, so a formally empty shell has one too.", "Energies are from the valence-band top, and states are counted down to −12 eV, or −17 for Rb 4p, Np 6d, Pu 6d and Se 4p. A shell may have gaps between its marks, so its centre is a mean and needn't be a level. Weight in a distant band can pull a mark far out, and the centre too.", "In reality the 5f states of Np and Pu are much changed by spin–orbit coupling and by correlation, which are left out, so their figures are only a rough guide.", "The shares of the highest filled and the lowest empty state are means over any states that are degenerate with them. Those within 0.3 eV can differ, since a flatter band nearby can outweigh that state.", "The rest of the states lies in shells that aren't named, such as most elements' outer s, or in no orbital, as between the atoms. Most metals' empty p shells aren't projected on, so their neighbours' counts and shares take in part of that weight.", "The d shells of Np and Pu are wide enough to take in part of the neighbours' states, so their weight in the filled states can be too high.", "These states are calculated without spin–orbit coupling, which would split Rb 4p and Se 4p.", "The remaining notes are on the crystal's structure and ground state.", "A partly filled 5f shell has several states in r²SCAN, and a calculation can end in one that is up to 0.1 eV per atom above the lowest, with another gap and another ranking of the magnetic orders.", "The ground state's moments on neptunium and plutonium are the spins alone, without the orbital moments that spin–orbit coupling brings. The real moments on neptunium and plutonium, and their order, may be quite different, or they may vanish.", "r²SCAN puts the filled 5f levels of neptunium and plutonium too high and the empty ones too low, so the real gap may be much wider than r²SCAN's.", "r²SCAN+rVV10 can choose the wrong magnetic order, or give one to a crystal that really has none."], "caution": "The crystal's structure or ground state is in some doubt; see the notes after the results.", "values": {"filled_shells": {"Rb 4p": {"electrons_per_atom": 6.0, "centre_eV": -11.52, "lower_mark_eV": -11.9, "upper_mark_eV": -11.3}, "Np 6d": {"electrons_per_atom": 1.9, "centre_eV": null, "lower_mark_eV": null, "upper_mark_eV": -2.1}, "Np 5f": {"electrons_per_atom": 4.2, "centre_eV": -0.41, "lower_mark_eV": -1.7, "upper_mark_eV": -0.1}, "Pu 6d": {"electrons_per_atom": 2.0, "centre_eV": null, "lower_mark_eV": null, "upper_mark_eV": -2.1}, "Pu 5f": {"electrons_per_atom": 5.3, "centre_eV": -0.8, "lower_mark_eV": -2.0, "upper_mark_eV": -0.3}, "Se 4p": {"electrons_per_atom": 4.7, "centre_eV": -2.55, "lower_mark_eV": -3.6, "upper_mark_eV": -1.7}}, "shares_within_0.3_eV_of_the_valence_band_top_percent": {"Np 5f": 53, "Pu 5f": 35, "Se 4p": 9, "Pu 6d": 2, "the rest": 1}, "shares_within_0.3_eV_of_the_conduction_band_bottom_percent": {"Pu 5f": 88, "Se 4p": 5, "Pu 6d": 2, "Np 5f": 2, "Np 6d": 1, "the rest": 2}, "shares_of_the_highest_filled_state_percent": {"Np 5f": 55, "Pu 5f": 23, "Se 4p": 19, "Pu 6d": 2, "the rest": 1}, "shares_of_the_lowest_empty_state_percent": {"Pu 5f": 96, "Np 6d": 2, "Pu 6d": 1, "the rest": 1}, "other_spins_edge_below_the_valence_band_top_eV": 1.41, "other_spins_edge_above_the_conduction_band_bottom_eV": 0.98, "top_and_bottom_have_opposite_spins": false}, "structure": {"cell": {"a": 7.465, "b": 13.029, "c": 8.247, "beta": 107.68}, "sites": [["Rb", "2a", 0, 0, 0], ["Rb", "4g", 0, 0.3331, 0], ["Np", "2d", 0, 0.5, 0.5], ["Pu", "4h", 0, 0.1666, 0.5], ["Se", "4i", 0.2319, 0, 0.7001], ["Se", "8j", 0.2337, 0.3336, 0.6999]], "relaxed_in": "r²SCAN+rVV10", "starting_structure": "a calculated one from the Alexandria database"}, "ground_state": {"method": "r²SCAN+rVV10", "program": "our DFT code", "energy_above_hull_meV_per_atom": 0, "magnetic_order": "ferromagnetic", "kind_of_order_is_decided_in_this_method": false}, "notes_on_the_results": {"notes": ["Part of Np 6d lies far down, among the s bands, which pull its lower mark down to −12.6 eV, and can pull its centre too, which comes out at −3.93 eV, so neither is given as a value.", "Part of Pu 6d lies far down, among the s bands, which pull its lower mark down to −12.7 eV, and can pull its centre too, which comes out at −4.40 eV, so neither is given as a value.", "The highest energy at which Rb 4p holds most of the states is −11.13 eV, and the next band begins 6.85 eV above that.", "The remaining notes are on the crystal's structure and ground state.", "The magnetic order is undecided, since the states that were compared may fill their orbitals differently."]}, "run_times": {"this_property": ["Our DFT code, r²SCAN+rVV10 single point with density of states (12 atoms, 100 k-points, 567-point k-mesh for the density of states, spin-polarised): 2.8 min on 16 vCPUs (AMD EPYC)."]}}